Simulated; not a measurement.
{"property": "capture of carriers at a defect's level", "host": "α-Al₂O₃", "formula": "Al2O3", "space_group": "R-3c", "defect": "Zn on a site of Al next to Zr on a site of Al", "symbol": "Zn_Al–Zr_Al", "level": "(0/-1)", "method": "Every value is calculated by DFT, and not measured, in our plane-wave PAW DFT code. Each is under its method's name: the screened hybrid HSE06; DD-r²SCAN, which is r²SCAN with a share of 1/ε∞ = 0.322 of unscreened exact exchange; the middle-range hybrid HISS; or plain r²SCAN, whose gap is too narrow. The cell has 190 sites, on r²SCAN's lattice, with one mean-value k-point and smooth cutoffs centred on 510 eV (HSE06 and HISS) and 540 eV (DD-r²SCAN and r²SCAN). Each charge's start came from a search of many sites, shapes and spins in r²SCAN and HSE06, on an earlier build. HSE06 relaxed those starts. To find two states that a downhill path joins, one charge's structure is then given the other charge and relaxed. Each method relaxed both states at those spins, and followed each along the line through the minima, with closed shells kept unpolarised. Lower electronic states were searched for at both minima's structures, and not at the other points. The points take a looser SCF tolerance than the default, which moved a test's energy by under 0.2 meV. Where the carrier leaves its orbital on the defect, the difference of the two curves is extended as a straight line. Levels have Kumagai and Oba's correction (Phys. Rev. B 89, 195205), and count from that method's own band edges. The ions beyond the cell are added, as a second vibration that a point charge displaces, to the relaxation energies, Huang–Rhys factors, light, barriers and cross-sections. Cross-sections follow Alkauskas, Yan and Van de Walle (Phys. Rev. B 90, 075202), on each method's anharmonic curves. All take HSE06's electron–phonon coupling with the bands within 26 meV of the edge, uncorrected for the cell's charge, and a point charge's Sommerfeld factor at HSE06's harmonic mean mass. That analysis is by our own code. There is no spin–orbit coupling, dispersion term, vibrational entropy or narrowing of the gap by vibrations.", "lab_check": {"result": "This kind missed most of the marks that were set before it was compared with measurements. Only its levels passed. The figures are HSE06's, mostly for Si, Ge and GaN, and no gate oxide or silicon nitride was checked.", "levels": "Passed in HSE06 and DD-r²SCAN, and missed in the other two. 55 of 57 were found, and missed by 0.13 eV on average (10% of the gap), and by up to 0.67. DD-r²SCAN's missed by 0.13, HISS's by 0.18 and r²SCAN's by 0.28. Differences within a host missed by 0.14 eV, which is 90% of their mean size, though those over 0.2 eV had the right sign in 93% of pairs. The only three in oxides (Ga₂O₃ and ZnO) were all about 0.4 eV too shallow (34 to 71% of their depth). HSE06's gaps of GaN and AlN are 8% too narrow, and the other hybrids' 5 to 16% too wide. Oxides' gaps may be further off.", "relaxation_energies": "Missed. 20 were too large by 0.17 eV on average (53% of the measured mean), as an offset and not a factor, and the other hybrids' were larger still. In GaN about 0.07 eV of that comes from how the measured ones are defined. Changes within a host were good to 28%, and those over 0.1 eV had the right sign in 96% of pairs. Ten phonon energies were 37% too low, largely as they leave out the ions beyond the cell.", "light": "Missed. All 16 energies were too low, by 0.45 eV on average (17%; DD-r²SCAN's missed by 12% and HISS's by 11%) and by up to 1.3 in ZnO, though changes over 0.2 eV within a host all had the right sign. Ten widths in GaN were within 11% on average, but their order was unreliable.", "cross_sections": "Missed badly. 30 of 44 got a value. The 16 that release under three times their relaxation energy were off by a median factor of 10, and by up to 10⁵. The other 14 were off by a median factor of about 6,000, and by up to 10¹⁰ or more, nearly all too low, as were all 7 at attractive centres.", "barriers": "Missed. The cross-sections' own had a value for only 11, which missed by 0.02 eV on average, or as much as their size. Of the 16 classical barriers on the curves, 8 were under 0.1 eV, and the rest were 0.12 to 2.3 eV. So a high barrier or a small cross-section here doesn't show that the real capture is slow."}, "known_error": "A random sample, of 69 levels of 25 defects, was repeated in HSE06 in a cell about twice as large, at one k-point. In gaps over 2 eV the levels moved by 0.3% of the gap on average, the relaxation energies by 1.5% of their mean and the barriers by 5% of theirs. In narrower gaps those were 1.3%, 7% and 27%, the last mostly in a few cases. Cross-sections typically moved under twofold, but at worst by over 10⁵ (in Ge). By the later, fuller set of those repeats, about one in nine distances between the minima, and one in seven Huang–Rhys factors, moved by 10% or more. Searching 26 crossings in all coordinates changed their barriers by about 20% of their mean, and lowered 5 by over 0.1 eV. In a small cell, VASP's HSE06 repeated 172 sums of the two relaxation energies to 0.3% of their mean in the wider gaps, and to 0.5% in the narrower. In one more it ended in another electronic state, and was 55% higher. A barrier that rests on an extended curve is rough. Searching 61 defects again, with three times the random moves, found a lower state at 7 of their 183 stable charges (4%).", "definitions": "Q is the mass-weighted distance along the straight line from the higher charge's minimum (x = 0) to the lower's (x = 1). A charge's relaxation energy is its energy at the other's structure above its own minimum. Its phonon energy is from the cell's curvature along Q about that minimum, and its Huang–Rhys factor counts the phonons in its relaxation. A barrier on the curves is the least classical energy at which the two states meet, with the carrier at its band's edge. Tunnelling or a crossing off the line can make a real activation energy far lower, and a repulsive centre's field adds to it. Marcus's is (released − λ)²/4λ, for the mean relaxation energy λ, where the two are within twofold. A capture is inverted if it releases more than the final charge's relaxation energy. Light's energies are vertical ones, between the level and that band's edge. They're given where they lie in the gap and both charges keep the carrier on the defect, and don't show that it glows. A width is at half height, for a Gaussian. It takes one vibration along the line for all those in the cell, and so is narrower than they would give wherever soft and stiff ones both take part. A cross-section is for direct capture by many phonons alone, into one final structure, and is the coefficient over √(3kT/m), with the density-of-states mass. It leaves out capture through excited or hydrogen-like states, other vibrations, Auger capture and light, so a real one can be far larger. The carrier is taken to be in its band, though many oxides trap holes by themselves. A host's atom between the sites, with an empty site beside it, has sometimes just swung aside by about 1 Å, with its bonds whole. A small v is a vacancy.", "notes_with_values_in_HSE06_unless_they_name_another_method": ["Some of these results are doubtful; see the notes after them."], "band_gap_eV": {"HSE06": 8.11, "DD-r²SCAN": 10.15, "HISS": 9.45, "r²SCAN": 7.15}, "level_above_valence_band_eV": {"HSE06": 6.54, "DD-r²SCAN": 7.52, "HISS": 7.12, "r²SCAN": 5.8}, "distance_between_the_minima_u½Å": {"HSE06": 1.18, "DD-r²SCAN": 1.19, "HISS": 1.18, "r²SCAN": 1.19}, "longest_move_of_an_atom_Å": {"HSE06": 0.1, "DD-r²SCAN": 0.1, "HISS": 0.1, "r²SCAN": 0.1}, "part_of_each_relaxation_energy_from_ions_beyond_the_cell_eV": 0.39, "states": [{"charge": 0, "net_spin_μB": 0, "structure_in_HSE06": "One Zn lies on a 6-fold site of Al, with 6 O at 1.89 to 2.26 Å. One Zr lies on a 6-fold site of Al, with 6 O at 1.94 to 2.19 Å. Those two atoms are 2.88 Å apart.", "relaxation_energy_eV": {"HSE06": 1.15, "DD-r²SCAN": 1.21, "HISS": 1.21, "r²SCAN": 1.13}, "phonon_energy_meV": {"HSE06": 69, "DD-r²SCAN": 71, "HISS": 71, "r²SCAN": 67}, "Huang_Rhys_factor": {"HSE06": 15.0, "DD-r²SCAN": 15.0, "HISS": 15.0, "r²SCAN": 15.0}}, {"charge": -1, "net_spin_μB": 1, "structure_in_HSE06": "One Zn lies on a 6-fold site of Al, with 6 O at 1.91 to 2.24 Å. One Zr lies on a 6-fold site of Al, with 6 O at 1.96 to 2.23 Å. Those two atoms are 2.82 Å apart.", "relaxation_energy_eV": {"HSE06": 1.17, "DD-r²SCAN": 1.23, "HISS": 1.23, "r²SCAN": 1.15}, "phonon_energy_meV": {"HSE06": 68, "DD-r²SCAN": 69, "HISS": 70, "r²SCAN": 66}, "Huang_Rhys_factor": {"HSE06": 15.0, "DD-r²SCAN": 16.0, "HISS": 16.0, "r²SCAN": 15.0}}], "electron_capture": {"reaction": "Zn_Al–Zr_Al(0) + e⁻ → Zn_Al–Zr_Al(-1)", "centre": "neutral", "energy_released_eV": {"HSE06": 1.57, "DD-r²SCAN": 2.63, "HISS": 2.33, "r²SCAN": 1.35}, "barrier_rests_on_an_extended_curve_in": "DD-r²SCAN, HISS and r²SCAN", "barrier_on_the_curves_eV": {"HSE06": 0.03, "r²SCAN": 0.01}, "Marcus's_barrier_eV": {"HSE06": 0.04, "DD-r²SCAN": 0.4, "HISS": 0.25, "r²SCAN": 0.01}, "emitted_light_eV": {"HSE06": 0.4, "DD-r²SCAN": 1.4, "HISS": 1.1, "r²SCAN": 0.2}, "its_width_at_0_K_eV": {"DD-r²SCAN": 0.76, "HISS": 0.76}, "absorbed_light_that_frees_the_carrier_eV": {"HSE06": 2.73, "DD-r²SCAN": 3.84, "HISS": 3.54, "r²SCAN": 2.48}, "doubts_on_the_cross_section": "With the coupling at Zn_Al–Zr_Al(0) instead, HSE06 gives 2.8e-17 cm².", "direct_multiphonon_cross_section_at_300_K_cm²": {"HSE06": 5.7e-16, "DD-r²SCAN": 2e-18, "HISS": 1.9e-17, "r²SCAN": 9.3e-16}, "its_range_among_the_hybrids_in_decades": 2.5, "in_HSE06": {"coupling_eV_per_u½Å": 0.027, "coupling_taken_at": "Zn_Al–Zr_Al(-1)", "Sommerfeld_factor_at_300_K": 1.0, "coefficient_at_300_K_cm³_per_s": 1.1e-08, "cross_section_cm²": {"150 K": 7.8e-16, "450 K": 4.9e-16}, "its_activation_energy_near_300_K_eV": -0.01}}, "hole_capture": {"reaction": "Zn_Al–Zr_Al(-1) + h⁺ → Zn_Al–Zr_Al(0)", "centre": "attractive", "energy_released_eV": {"HSE06": 6.54, "DD-r²SCAN": 7.52, "HISS": 7.12, "r²SCAN": 5.8}, "barrier_on_the_curves_eV": {"HSE06": "over 2.5", "DD-r²SCAN": "over 2.5", "HISS": "over 2.5", "r²SCAN": "over 2.5"}, "Marcus's_barrier_eV": {"HSE06": "over 2.5", "DD-r²SCAN": "over 2.5", "HISS": "over 2.5", "r²SCAN": "over 2.5"}, "emitted_light_eV": {"HSE06": 5.39, "DD-r²SCAN": 6.31, "HISS": 5.91, "r²SCAN": 4.67}, "its_width_at_0_K_eV": {"HSE06": 0.71, "DD-r²SCAN": 0.73, "HISS": 0.74, "r²SCAN": 0.7}, "absorbed_light_that_frees_the_carrier_eV": {"HSE06": 7.71, "DD-r²SCAN": 8.75, "HISS": 8.35, "r²SCAN": 6.95}, "doubts_on_the_cross_section": "In HSE06 the capture releases over three times its relaxation energy, where one vibration gives far too little, and other routes usually take over. An attractive centre often captures much faster through its hydrogen-like states.", "direct_multiphonon_cross_section_at_300_K_cm²": {"HSE06": "under 1e-24", "DD-r²SCAN": "under 1e-24", "HISS": "under 1e-24", "r²SCAN": "under 1e-24"}, "in_HSE06": {"coupling_eV_per_u½Å": 0.0078, "coupling_taken_at": "Zn_Al–Zr_Al(0)", "Sommerfeld_factor_at_300_K": 15.0}}, "agreement_between_methods": {"the_level_lies": {"in the gap's upper half": "HSE06, DD-r²SCAN, HISS and r²SCAN"}, "the_lower_barrier_on_the_curves_is": {"the electron's": "HSE06, DD-r²SCAN, HISS and r²SCAN"}, "the_electron's_capture_is": {"inverted": "HSE06, DD-r²SCAN, HISS and r²SCAN"}, "the_hole's_capture_is": {"inverted": "HSE06, DD-r²SCAN, HISS and r²SCAN"}, "range_of_λ_among_the_hybrids_as_percent_of_its_mean": 5}, "atoms_in_HSE06": {"orbital_that_takes_the_carrier": "By Löwdin's projections at x = 0.5 and one k-point, which can make like atoms differ, it has 83% on Zr1 (mostly d), and 0% on the half of the atoms that is furthest from the defect.", "bonds_and_near_distances_that_change_most_Å_from_0_to_-1": ["O5–Zr1 1.984 → 2.093", "O6–Zr1 2.009 → 2.098", "O4–Zr1 2.070 → 2.142", "Al1–O5 2.006 → 1.937", "Al3–O6 1.941 → 1.876", "Al2–O6 2.003 → 1.944"], "columns": "atom | place at x = 0, in Å from the defect's middle | move to x = 1, in Å | moments at x = 0 and 1, in μB | Bader charges likewise", "nearest_atoms": ["Zn1 | 1.19 0.70 0.41 | -0.04 -0.03 0.00 | 0.00 0.01 | 1.37 1.36", "Zr1 | -1.19 -0.70 -0.41 | 0.00 0.06 -0.01 | 0.00 0.70 | 2.71 2.17", "O1 | 2.95 0.51 1.08 | -0.01 0.00 0.00 | 0.00 0.00 | -1.63 -1.64", "O2 | 0.31 2.27 1.07 | 0.00 0.00 0.00 | 0.00 0.00 | -1.63 -1.64", "O3 | -0.34 0.82 -1.26 | 0.04 0.05 -0.03 | 0.00 0.01 | -1.53 -1.56", "O4 | 0.15 -0.82 1.16 | 0.04 -0.02 0.04 | 0.00 0.03 | -1.54 -1.57", "O5 | -0.45 -2.37 -1.17 | 0.01 -0.07 -0.01 | 0.00 0.04 | -1.60 -1.67", "O6 | -3.06 -0.62 -1.16 | -0.10 0.02 -0.02 | 0.00 0.05 | -1.60 -1.67", "O7 | -2.05 0.56 1.08 | -0.04 0.02 0.06 | 0.00 0.03 | -1.64 -1.66", "O8 | 1.88 1.98 -1.21 | 0.02 0.01 0.00 | 0.00 0.00 | -1.67 -1.68", "O9 | -2.02 -2.07 1.08 | 0.00 0.00 0.01 | 0.00 0.00 | -1.65 -1.67", "O10 | 1.85 -0.66 -1.19 | 0.02 0.00 -0.01 | 0.00 0.00 | -1.67 -1.68", "Al1 | -1.27 -3.56 0.22 | 0.01 0.04 -0.02 | 0.00 0.01 | 2.59 2.59", "Al2 | -3.71 0.68 0.21 | 0.02 -0.02 -0.01 | 0.00 0.02 | 2.59 2.59", "Al3 | -3.68 0.65 -2.48 | -0.01 -0.01 0.01 | 0.00 0.00 | 2.59 2.59"]}, "curves_in_HSE06": {"columns": "x | Q in u½Å | the cell's energy in eV above its own minimum, of Zn_Al–Zr_Al(0) | of Zn_Al–Zr_Al(-1). Brackets mark a point that the curve leaves out, as one charge's electrons are changing their state there or before it, and a dash one that wasn't obtained.", "points": ["-1.75 | -2.06 | 2.610 | –", "-1.30 | -1.53 | 1.409 | –", "-0.86 | -1.01 | 0.608 | (2.567)", "-0.42 | -0.50 | 0.145 | 1.590", "0.00 | 0.00 | 0.000 | 0.776", "0.25 | 0.29 | 0.049 | 0.434", "0.50 | 0.59 | 0.193 | 0.191", "0.75 | 0.88 | 0.431 | 0.048", "1.00 | 1.18 | 0.758 | 0.000", "1.43 | 1.68 | 1.521 | 0.137", "1.90 | 2.23 | 2.639 | 0.595", "2.38 | 2.81 | 4.088 | 1.395", "2.90 | 3.41 | 5.937 | 2.594"]}, "host_crystal": {"primitive_cell_Å": ["-4.7596 0.0000 0.0000", "2.3798 -4.1219 0.0000", "-2.3798 1.3740 4.3321"], "supercell_matrix": [[-2, -3, -1], [0, 2, -1], [3, 0, -1]], "nearest_image_Å": 12.7, "means_over_directions_in_r²SCAN": {"optical_permittivity": 3.1, "static_permittivity": 10.1, "mean_longitudinal_optical_phonon_meV": 108}, "masses_of_one_band_and_valley_in_HSE06": {"electron": {"density_of_states": 0.38, "harmonic_mean": 0.38}, "hole": {"density_of_states": 2.1, "harmonic_mean": 0.9}}}, "notes_on_the_results": {"notes_with_values_in_HSE06_unless_they_name_another_method": ["This Zn_Al–Zr_Al(0) lies 0.08 eV above the lowest that was found at that charge, and so is metastable. The level between the two charges' lowest states is at 6.62 eV from the valence band's edge."]}, "run_times": ["HSE06 relaxation and search for lower electronic states in our DFT code, 4 runs (190 atoms): 18 to 69 s each on one H100.", "HSE06 in our DFT code: both charges' relaxations, the points of both curves, and the searches for lower electronic states (190 atoms): 202 s on one H100.", "HSE06 relaxation of the perfect supercell, and band edges in the primitive cell, in our DFT code (190 atoms): 22 s on one H200.", "HSE06 electron–phonon couplings with the band edges in our DFT code (190 atoms): 119 s on one H100.", "DD-r²SCAN in our DFT code: both charges' relaxations, the points of both curves, and the searches for lower electronic states (190 atoms): 260 s on one H100.", "DD-r²SCAN relaxation of the perfect supercell, and band edges in the primitive cell, in our DFT code (190 atoms): 14 s on one H200.", "HISS in our DFT code: both charges' relaxations, the points of both curves, and the searches for lower electronic states (190 atoms): 319 s on one H100.", "HISS relaxation of the perfect supercell, and band edges in the primitive cell, in our DFT code (190 atoms): 28 s on one H200.", "r²SCAN in our DFT code: both charges' relaxations, the points of both curves, and the searches for lower electronic states (190 atoms): 629 s on 32 vCPUs (Intel Xeon 6975P-C).", "r²SCAN relaxation of the perfect supercell, and band edges in the primitive cell, in our DFT code (190 atoms): 12 s on 32 vCPUs (AMD EPYC)."]}